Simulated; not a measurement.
{"formula": "BaMg5As4", "space_group": "P-3m1", "property": "point defect", "of": {"defect": "Al on Mg's site", "site": ["Mg", "2d", "1/3", "2/3", 0.2051]}, "method": {"name": "r²SCAN supercell at one k-point, searched from several starting structures in PBEsol, corrected for its size, and set against HSE06's band edges", "program": "VASP 6.6.1, with our DFT code for the band edges and the permittivity, and pydefect 0.10.1 for the correction"}, "notes": ["Charges from +1 to −1 were calculated, in a supercell of 70 atoms whose images lie 11.6 Å apart. There, at one mean-value k-point, away from Γ, VASP relaxed twelve defect structures with PBEsol, and then, with r²SCAN, the best at each charge that the defect held. A relaxation stops, often at its first step in the second functional, once it is predicted to gain under 4 meV more in the first or 8 meV in the second, and that gain is counted. One that runs out of steps may have up to 50 meV left. The size correction (after Kumagai and Oba) uses a static permittivity of 19.5 to 19.7 by axis. Of three sites it is on the one that is lowest at a charge of +1, by 0.17 and 1.25 eV in PBEsol. Its other charges were started only there, and on another site its levels may differ.", "Only the nearest neighbours are listed, so longer bonds may be left out.", "The remaining notes are on the crystal's structure and ground state.", "The gap in r²SCAN is typically 20 to 30% too narrow, by our tests."], "caution": "Some of these results are doubtful; see the notes after them.", "values": {"host_band_gap_eV": 1.38, "stable_charges": [1, 0], "transition_levels": [{"charges": "+1/0", "above_valence_band_eV": 1.37, "below_conduction_band_eV": 0.02, "kind": "shallow donor"}], "formation_energy_with_fermi_level_at_valence_band_top_eV": {"+1": -0.79, "0": 0.57}, "formation_energy_with_fermi_level_in_mid_gap_eV": -0.1, "growth_for_these_energies": {"favours_the_defect": "most", "chemical_potentials_from_elements_at_0_K_eV": {"Al": 0.0, "Mg": -0.49}, "in_equilibrium_with": ["the phases into which the crystal would decompose, in its place", "elemental Al", "solid Mg₃As₂ from the Materials Project", "solid AlAs from the Materials Project"]}}, "structure": {"cell": {"a": 4.373, "c": 14.499}, "sites": [["Ba", "1a", 0, 0, 0], ["Mg", "1b", 0, 0, 0.5], ["Mg", "2d", "1/3", "2/3", 0.2051], ["Mg", "2d", "1/3", "2/3", 0.6627], ["As", "2d", "1/3", "2/3", 0.3931], ["As", "2d", "1/3", "2/3", 0.8507]], "relaxed_in": "r²SCAN", "starting_structure": "a calculated one, made by putting other elements into a structure from the Materials Project or the Crystallography Open Database and relaxing it with the learned potential PET-OMat"}, "ground_state": {"method": "r²SCAN", "program": "our DFT code", "energy_above_hull_meV_per_atom": 27, "magnetic_order": "none"}, "notes_on_the_results": {"notes": ["Aligned by the mean electrostatic potential, HSE06's valence-band top lies 0.22 eV below r²SCAN's, and its conduction-band bottom 0.05 eV above r²SCAN's, whose gap is 1.12 eV with the supercell's settings. Unless it is said below, a deep level stays put while those edges move, so its depth changes by that edge's shift.", "The level (+1/0) is shallow: no deeper state of its electron was found by a search that began in PBEsol, and a hydrogen-like model with a calculated band mass of 0.44 free-electron masses binds it by roughly 0.016 eV.", "At a charge of +1, it has 4 As at 2.54 Å and 3 Mg at 3.19 Å, where Mg had 4 As at 2.65 to 2.73 Å and 3 Mg at 3.17 Å.", "These energies put the crystal 27 meV per atom above its competing phases of other formulas, which is within the functional's error, so it is taken as level with them, which narrows the chemical potentials' range or fixes them.", "At a charge of −1 the extra electrons spread widely from each of the search's usual starting structures that settled in PBEsol, whose conduction band lies too low. So four distorted starting structures were relaxed again at a k-point where that band lies 0.54 eV higher. None gave a settled structure with those electrons localised in the gap. A DX centre isn't ruled out.", "With the Fermi level less than 0.79 eV above the valence-band top its energy is below zero, so it would form until it had pushed the Fermi level back."], "on_the_method": {"known_error": "Twenty donors' levels were 0.15 eV from measured ones on average, but the seven deeper than 0.1 eV were 0.4 off and the worst 1.4; formation energies were 0.5 eV off for Schottky and Frenkel pairs, nearly all in halides, and a like calculation of neutral oxygen vacancies was 0.8 eV off."}}, "run_times": {"this_property": ["Our DFT code, r²SCAN single point (10 atoms, 54 k-points): 6 s on 4 vCPUs (AMD EPYC).", "Our DFT code, HSE06 single point with band energies (10 atoms, 72 k-points, bands at 1 k-point): 47 s on 16 vCPUs (AMD EPYC).", "Our DFT code, r²SCAN single point with band energies (10 atoms, 98 k-points, bands at 4 k-points): 7 s on 4 vCPUs (AMD EPYC).", "Our DFT code, r²SCAN DFPT Γ-point phonons, permittivity and Born charges with their ground state (10 atoms, 72 k-points, 300-point k-mesh for the density and further k-points of its own for the field's response): 47 s on 16 vCPUs (AMD EPYC).", "pydefect, finite-size charge corrections, 11 runs: 2 to 3 s each on 4 vCPUs (Intel Xeon), summing to 24 s.", "Its runs, timed or not, include those on the perfect crystal, and any on an element, but not those behind its hull of competing phases."]}}